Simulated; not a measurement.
{"formula": "MnCrGeO6", "space_group": "P4_2nm", "property": "magnetic ground state among collinear orders", "method": {"name": "r²SCAN+U (U = 1.7 eV on Mn and 1 eV on Cr)", "program": "dft", "known_error": "On oxides and halides with a U in our tests, it told rightly whether a magnet has a net moment or is an antiferromagnet in 158 of 184, missed measured ordered moments by 0.3 μB on average, and gave an order to 10 of 11 that really have none. Its competing phases and elements may have used one too. Put on one zero, their energies agreed within 0.13 meV per atom in nine of ten, but about one magnetic run in fifty ended in another state."}, "notes": ["The moments are spins alone, and a site's is that within a sphere whose radius is about 0.4 of its atom's shortest bond.", "A label such as O1 counts that element's sites, in the structure's order.", "In our tests on oxides, the gap in r²SCAN with a U missed measured ones by 0.5 eV on average, and was about as often too wide as too narrow."], "caution": "Some of these results are doubtful; see the notes after them.", "structure": {"cell": {"a": 4.397, "c": 8.702}, "sites": [["Mn", "2a", 0, 0, 0], ["Cr", "2a", 0, 0, 0.332], ["Ge", "2a", 0, 0, 0.6642], ["O", "4c", 0.1956, 0.1956, 0.8307], ["O", "4c", 0.1959, 0.1959, 0.5004], ["O", "4c", 0.1966, 0.1966, 0.1644]], "relaxed_in": "r²SCAN+U (U = 1.7 eV on Mn and 1 eV on Cr)", "starting_structure": "a calculated one from the Alexandria database"}, "values": {"magnetic_order": "antiferromagnetic", "kind_of_order_is_decided_in_this_method": true, "net_moment_μB_per_formula_unit": 0.0, "site_moments_μB": {"Mn": [2.59, -2.59], "Cr": [1.73, -1.73], "O1": [0.07, -0.07]}, "list_of_orders": [{"order": "the ground state's order (spins opposed in none of the Cr–Mn pairs at 2.89 Å, half at 3.44 Å, all of the Mn–Mn pairs at 4.40 Å and all of the Cr–Mn pairs at 5.82 Å)", "energy_meV_per_magnetic_atom": -7.0}, {"order": "parallel spins", "energy_meV_per_magnetic_atom": 0}, {"order": "spins opposed in all of the Cr–Mn pairs at 2.89 Å, half at 3.44 Å, all of the Mn–Mn pairs at 4.40 Å and none of the Cr–Mn pairs at 5.82 Å", "energy_meV_per_magnetic_atom": 0.1}, {"order": "Cr opposed to Mn (spins opposed in all of the Cr–Mn pairs at 2.89 Å, all at 3.44 Å, none of the Mn–Mn pairs at 4.40 Å and all of the Cr–Mn pairs at 5.82 Å)", "energy_meV_per_magnetic_atom": 27}]}, "ground_state": {"method": "r²SCAN+U", "program": "dft", "energy_above_hull_meV_per_atom": 21}, "notes_on_the_results": {"notes": ["By their coarse meshes of k-points, the list's energies can be several meV off.", "Spins are parallel out to 2.89 Å, and opposed in half of the Cr–Mn pairs at 3.44 Å and in all of the Cr–Cr pairs at 4.40 Å.", "This is the lowest state found from 15 collinear starts. The list's distances and energies, per Mn or Cr atom, are from rougher runs with fewer k-points, on the structure relaxed from parallel spins. With the two compared states relaxed and with the full k-points, this state lies 7.3 meV per Mn or Cr atom below parallel spins. The list leaves out further states, from +8.3 up.", "The electrons with a U may settle in several states, and this is the lowest that a search found in this cell."]}}